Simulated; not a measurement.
{"formula": "Au2HfTe3", "space_group": "C2/m", "property": "electric field gradients and quadrupole couplings", "method": {"name": "r²SCAN+rVV10", "program": "dft", "known_error": "These runs use's own PAW data, which differ from the ground state's."}, "notes": ["The gradients are for atoms at rest. Vzz is the tensor's principal value of largest size. A coupling is the size of eQVzz/h, for the isotope's tabulated quadrupole moment Q (Stone, IAEA, INDC(NDS)-0833, 2021). A site's number counts its element's sites in the structure's order.", "Spin–orbit coupling is left out, which can move the gradients at and beside Au, Hf and Te. In our tests it moved some heavy elements' by next to nothing, and Bi's in Bi₂Se₃ by over half.", "The remaining notes are on the crystal's structure and ground state.", "Without spin–orbit coupling, a narrow gap in r²SCAN+rVV10 of a compound of Sb, Te, Hg or Tl can be too wide as well as too narrow."], "values": {"sites": {"Au1": {"Vzz_1e21_V_per_m2": 18.9, "asymmetry": 0.46, "Vzz_axis": "towards a neighbouring Te", "isotope": "197Au", "quadrupole_coupling_size_MHz": 250, "highest_NQR_line_MHz": 129}, "Au2": {"Vzz_1e21_V_per_m2": -24.7, "asymmetry": 0.14, "Vzz_axis": "at 23° to its shortest bond (to Te)", "isotope": "197Au", "quadrupole_coupling_size_MHz": 326, "highest_NQR_line_MHz": 164}, "Hf": {"Vzz_1e21_V_per_m2": -7.08, "asymmetry": 0.53, "isotope": "177Hf", "quadrupole_coupling_size_MHz": 577, "highest_NQR_line_MHz": 120}, "Te1": {"Vzz_1e21_V_per_m2": 30.9, "asymmetry": 0.2}, "Te2": {"Vzz_1e21_V_per_m2": 20.9, "asymmetry": 0.57}, "Te3": {"Vzz_1e21_V_per_m2": -24.0, "asymmetry": 0.65}}}, "structure": {"cell": {"a": 20.597, "b": 4.187, "c": 7.5, "beta": 96.11}, "sites": [["Au", "4i", 0.0498, 0, 0.1507], ["Au", "4i", 0.2962, 0, 0.5438], ["Hf", "4i", 0.3537, 0, 0.9352], ["Te", "4i", 0.0938, 0, 0.8218], ["Te", "4i", 0.2457, 0, 0.1924], ["Te", "4i", 0.4248, 0, 0.6236]], "relaxed_in": "r²SCAN+rVV10", "starting_structure": "a guess, made by putting other elements into another crystal's structure, and relaxing or resizing it with learned potentials"}, "ground_state": {"method": "r²SCAN+rVV10", "program": "dft", "energy_above_hull_meV_per_atom": 45, "magnetic_order": "none"}, "notes_on_the_results": {"notes": ["By Löwdin's projections in the DFT code, Au1's d orbitals hold 9.68 electrons, and dxy + dx²−y² − (dxz + dyz)/2 − dz² is +0.02, with z along the axis of Vzz; Au2's d orbitals hold 9.75 electrons, and dxy + dx²−y² − (dxz + dyz)/2 − dz² is +0.06, with z along the axis of Vzz. These counts move charge from anions to cations, so they compare only between sites with like neighbours, and to about 0.03 electron. A positive imbalance makes Vzz more positive, but uneven p orbitals, which aren't counted, often outweigh it.", "The gradient at Au1 and Au2 is less sure than the known error says. Those of linear gold(I) were 11 to 38% too small, and those of square-planar gold(III) up to 1.9 mm/s off, most of all where the measured one is near zero."]}, "run_times": {"this_property": ["r²SCAN+rVV10 single point with electric field gradients (12 atoms, 135 k-points): 49 s on 4 vCPUs (Intel Xeon).", "r²SCAN+rVV10 single point (12 atoms, 135 k-points): 21 s on 16 vCPUs (AMD EPYC).", "Together these used 8.9 vCPU-minutes."]}}